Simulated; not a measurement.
{"formula": "MnAlSi", "space_group": "I4mm", "property": "phonon spectrum", "method": {"name": "harmonic phonons by finite displacements in r²SCAN", "program": "The DFT code for the forces and phonopy 4.13 for the interpolation, with our own scripts for the force constants and sums", "known_error": "In our tests of r²SCAN on insulators without moments, the highest optical frequency at Γ, without any longitudinal shift, was typically 1.3% from the measured one (91 crystals) and the entropy at 298 K 1.2% (62), with nine in ten within about 6 and 4%, but one soft polar mode was 30% too low."}, "notes": ["The force constants are from frozen waves at 14 distinct wavevectors, on a superlattice that is at least 14 Å across.", "The LO–TO splitting is from Born charges and ε∞ found by perturbation theory with r²SCAN.", "The sums over the modes are given whether or not the crystal survives to each temperature, and leave out anharmonicity and thermal expansion.", "An instability between the calculated wavevectors could be missed, as could a weak one to a uniform strain.", "The Debye temperature is that of a Debye spectrum with the same mean frequency, and can lie far from the usual one, which rests on the sound waves.", "The dispersion's lines are in the reciprocal axes of the conventional cell, and run from Γ up to the wave that doubles the primitive cell. A point with * is interpolated, which is least sure for the lowest branches, and can make a real mode imaginary. At ζ = 0 the longitudinal modes have their shift for that direction.", "Wavevectors q are in the reciprocal axes of the conventional cell.", "The remaining notes are on the crystal's structure and ground state.", "In an intermetallic compound, boride, carbide or silicide of a transition metal, the gap in r²SCAN can be too wide as well as too narrow."], "values": {"has_imaginary_modes": false, "highest_frequency_cm-1": 528, "optical_frequencies_at_gamma_cm-1": [314, 314, 319, 360, 360, 512], "frequencies_at_zone_boundary_cm-1": {"q = (1/2, 0, 1/2)": [203, 256, 265, 296, 301, 313, 348, 468, 478], "q = (1/2, 1/2, 0)": [217, 226, 250, 331, 339, 350, 393, 422, 442], "q = (0, 0, 1)": [220, 229, 229, 232, 232, 370, 370, 435, 472]}, "dispersion_cm-1": {"(ζ, 0, 0)": {"ζ = 0": [0, 0, 0, 314, 319, 354, 360, 483, 512], "ζ = 1/4*": [152, 167, 216, 264, 313, 338, 389, 427, 526], "ζ = 1/2*": [181, 258, 283, 284, 310, 328, 355, 409, 516], "ζ = 3/4*": [154, 244, 252, 263, 303, 348, 372, 422, 490], "ζ = 1": [220, 229, 229, 232, 232, 370, 370, 435, 472]}, "(ζ, ζ, 0)": {"ζ = 0": [0, 0, 0, 314, 319, 354, 360, 483, 512], "ζ = 1/8*": [92, 121, 166, 283, 318, 365, 365, 449, 519], "ζ = 1/4*": [165, 215, 241, 297, 329, 353, 376, 392, 508], "ζ = 3/8*": [206, 210, 268, 329, 343, 348, 388, 388, 472], "ζ = 1/2": [217, 226, 250, 331, 339, 350, 393, 422, 442]}, "(0, 0, ζ)": {"ζ = 0": [0, 0, 0, 314, 314, 360, 360, 439, 512], "ζ = 1/4*": [66, 66, 82, 306, 306, 364, 364, 439, 506], "ζ = 1/2*": [130, 130, 154, 288, 288, 368, 368, 439, 492], "ζ = 3/4*": [186, 186, 203, 264, 264, 370, 370, 437, 478], "ζ = 1": [220, 229, 229, 232, 232, 370, 370, 435, 472]}}, "density_of_states": {"bin_width_cm-1": 40, "percent_of_modes": [0, 0, 1, 3, 6, 10, 14, 16, 18, 9, 8, 9, 5, 0]}, "mean_frequency_cm-1": 320, "mean_frequency_by_element_cm-1": {"Mn": 288, "Al": 337, "Si": 337}, "debye_temperature_of_the_mean_frequency_K": 615, "widest_gap_cm-1": 0, "zero_point_energy_meV_per_atom": 59.6, "vibrational_free_energy_meV_per_atom": {"50 K": 60, "100 K": 59, "200 K": 52, "298 K": 38, "600 K": -45, "1000 K": -211}, "vibrational_entropy_J_per_K_mol_atoms": {"50 K": 0.3, "100 K": 2.5, "200 K": 10.5, "298 K": 17.9, "600 K": 33.5, "1000 K": 45.8}, "isochoric_heat_capacity_J_per_K_mol_atoms": {"50 K": 1.0, "100 K": 6.6, "200 K": 16.3, "298 K": 20.3, "600 K": 23.7, "1000 K": 24.5}, "isochoric_specific_heat_at_298_K_J_per_g_K": 0.554, "mean_on_site_force_constant_N_per_m": {"Mn": 287, "Al": 196, "Si": 205}, "rms_displacement_along_one_axis_at_298_K_Å": {"Mn": 0.05, "Al": 0.063, "Si": 0.062}, "rms_displacement_along_one_axis_at_0_K_Å": {"Mn": 0.034, "Al": 0.046, "Si": 0.045}, "rms_displacement_by_axis_at_298_K_Å": {"Mn": {"c": 0.055, "perpendicular to c": 0.047}, "Al": {"c": 0.057, "perpendicular to c": 0.066}, "Si": {"c": 0.062, "perpendicular to c": 0.062}}}, "structure": {"cell": {"a": 2.998, "c": 7.925}, "sites": [["Mn", "2a", 0, 0, 0], ["Al", "2a", 0, 0, 0.3272], ["Si", "2a", 0, 0, 0.6419]], "relaxed_in": "r²SCAN", "starting_structure": "a calculated one from the Alexandria database"}, "ground_state": {"method": "r²SCAN", "program": "dft", "energy_above_hull_meV_per_atom": 30, "magnetic_order": "none"}, "notes_on_the_results": {"notes": ["The optical frequencies at Γ are without the shift of the longitudinal modes, which takes none above the highest.", "The zone's boundary is listed only where a wave doubles the cell. The softest mode there has 46% of its kinetic energy on Mn, 28% on Al and 27% on Si.", "The spectrum has no gap wider than 6 cm⁻¹.", "The remaining notes are on the crystal's structure and ground state.", "The crystal lies 30 meV per atom above another structure of this formula, one from our own calculations in space group P4/nmm."]}, "run_times": {"this_property": ["r²SCAN single point, 7 runs (3 atoms, 1,944 k-points): 9 to 22 s each on 4 vCPUs (AMD EPYC), summing to 2.1 min.", "r²SCAN single point, 61 runs: from 9 s (6 atoms, 972 k-points) to 52 s (18 atoms, 324 k-points) on 16 vCPUs, summing to 29 min.", "r²SCAN DFPT permittivity and Born charges with their ground state (3 atoms, 800 k-points, further k-points of its own for the field's response): 9 s on 4 vCPUs (AMD EPYC).", "phonopy, phonon spectrum and thermal properties from given force constants (3 atoms): 2 s on 4 vCPUs (Intel Xeon).", "phonopy, phonon density of states from given force constants (3 atoms): 2 s on 4 vCPUs (Intel Xeon).", "phonopy, phonon dispersion from given force constants (3 atoms): 1 s on 4 vCPUs (Intel Xeon).", "Together these used 7.9 vCPU-hours."]}}